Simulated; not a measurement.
{"formula": "Ti6CBr12", "space_group": "P-1", "property": "altermagnetism and spin splitting", "method": {"name": "r²SCAN+U+rVV10 (U = 1.4 eV on Ti)", "program": "dft", "known_error": "Its classing of a given order agreed with a second analysis for all 137 antiferromagnets in our tests, so it is as sure as the calculated order and structure."}, "notes": ["These values belong to the calculated collinear order, which may well not be the real one, and another order would have others.", "The remaining notes are on the crystal's structure and ground state.", "A non-collinear magnetic order, of which none was calculated, may be lower.", "In our tests on five chlorides and bromides, the gap in r²SCAN with a U was up to 1.5 eV too narrow.", "r²SCAN+U+rVV10 can choose the wrong magnetic order, or give one to a crystal that really has none.", "A U can give moments to a compound with one d electron that really has none, as it does the metal SrVO₃, and VO₂, whose ions really pair.", "With a U, an order of the d orbitals can distort a crystal far more than it really does."], "structure": {"cell": {"a": 8.209, "b": 8.254, "c": 8.261, "alpha": 107.43, "beta": 107.51, "gamma": 106.74}, "sites": [["Ti", "2i", 0.0284, 0.0913, 0.2823], ["Ti", "2i", 0.1007, 0.2875, 0.033], ["Ti", "2i", 0.3046, 0.0408, 0.1015], ["C", "1a", 0, 0, 0], ["Br", "2i", 0.0793, 0.2282, 0.6949], ["Br", "2i", 0.1432, 0.4431, 0.3692], ["Br", "2i", 0.2213, 0.6951, 0.0776], ["Br", "2i", 0.3136, 0.9228, 0.7737], ["Br", "2i", 0.373, 0.1467, 0.4474], ["Br", "2i", 0.4486, 0.3779, 0.1456]], "relaxed_in": "r²SCAN+U+rVV10 (U = 1.4 eV on Ti)", "starting_structure": "a guess, made by putting other elements into another crystal's structure, and relaxing or resizing it with learned potentials"}, "values": {"is_altermagnet": false, "largest_spin_moment_within_a_sphere_μB": 0.97}, "ground_state": {"method": "r²SCAN+U+rVV10", "program": "dft", "energy_above_hull_meV_per_atom": 116, "magnetic_order": "antiferromagnetic"}, "notes_on_the_results": {"notes": ["In the calculated order, spins are parallel out to 3.04 Å, and opposed in all of the Ti1–Ti2 pairs at 3.07 Å and in half of the Ti1–Ti3 pairs at 3.12 Å. An element's sites are numbered as they come in the structure. The real crystal's pattern can be another.", "It isn't an altermagnet, since an inversion takes one spin's atoms to the other's, which makes the two spins' bands the same at every k-point. None of the orders that were searched is one.", "The remaining notes are on the crystal's structure and ground state.", "The crystal's relaxation began in space group R-3 with 19 atoms in the primitive cell, and didn't keep that symmetry."]}}